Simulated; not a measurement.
{"title": "A matched pair for the selective deposition of HfO₂: HfCl₄, with aniline as the inhibitor, on TiSi₂(001) and on SiO₂", "precursor": "HfCl₄ [hafnium tetrachloride]", "inhibitor": "aniline", "co-reactant": "H₂O [water]", "series": ["Selective deposition: HfCl₄ [hafnium tetrachloride], after aniline, on two surfaces. The first is each member in turn, and the second is amorphous SiO₂ with 4.1 OH per nm²", "Selective deposition: HfCl₄ [hafnium tetrachloride], after each inhibitor, on two surfaces. The first is bare C54-TiSi₂(001), and the second is amorphous SiO₂ with 4.1 OH per nm²"], "method": "Plane-wave PAW DFT, on periodic slabs. Learned potentials quenched any glass and proposed the poses and paths, and r²SCAN+rVV10 refined the lowest, so it gives the structures, bond lengths and charges. The other functionals' energies are single points on those structures, with hybrids only where the slab has a gap. A lower pose or path may exist, and only a few sorts of first reaction were searched. On a layer those were up to three sorts at what is left of the surface, and one attack on the inhibitor.", "known_errors": "Such calculations failed our test of whether they predict a measured selectivity. A kinetic rule, which we fixed beforehand, turned their energies into a call of growth on one surface, on the other, or with no selectivity. It was right for 22 of 50 published cases (44%), where always saying “no selectivity” is right for 25. Of the 25 selective cases it got 6 and had 3 backwards, and it called 9 of the other 25 selective. Where all the functionals agreed it was right for 19 of 38. On 24 further cases it got 11, as does that same guess. This tests the slabs, the energies and that rule together, and says nothing of any one energy's accuracy. The simpler comparisons of rates that are given here weren't tested themselves, and neither they nor the methods' agreement should be read as a forecast of whether or where a film grows. Each surface is one small, ideal patch, which is taken to stay as it is. A rate is that of the most reactive site that was found, however scarce, so a face with few such sites can seem as reactive as one with many. Steps, grain boundaries, dirt, later reactions, the precursor's decomposition in the gas and the growth of nuclei are left out, so a ratio of first steps' rates isn't a film's selectivity. This method's transition states missed our check against measurements: r²SCAN+rVV10 put 18 of 19, mostly of small molecules on silicon and metals, lower against the gas than experiments do, and was off by 0.38 eV on average (76% of their mean size, or 3.7 decades in a rate at 250 °C), and rev-vdW-DF2 by 0.30 eV (59%). A second check judged r²SCAN+rVV10's mean errors by pass marks that we fixed beforehand. Its measurements are mostly of small molecules, and its desorptions mostly of weakly bound ones, near 200 K. The 55 free-energy barriers to desorption from metals were 22% off, mostly too high, which passes, but is no better than guessing one value for all (rev-vdW-DF2 was 30% off, mostly too low, and misses). Without Au and Ag r²SCAN+rVV10's error is 32%, which would miss. The 31 on bare oxides and graphite were 18% off, which passes (rev-vdW-DF2 was 29% off, and misses). The 20 prefactors of desorption were 1.5 decades off, mostly too high, which only just passes, but is no better than guessing one value for all. The 16 free-energy barriers to a first reaction on metals were 26% off, mostly too low, which misses (rev-vdW-DF2 was 26% off, mostly too low, and misses). The 14 free-energy barriers to a layer's decomposition on metals were 51% off, mostly too high, which misses, and is no better than guessing one value for all (rev-vdW-DF2 was 50% off, and misses). The worst was four times too high, in a perfect layer that left its fragments no free site, and 3 more layers gave no value. The 10 chances that a precursor reacts at a collision were 4.2 decades off, too high in 8, which misses, and is no better than guessing one value for all (rev-vdW-DF2 was 4.0 decades off, too high in 8, and misses). About half of those references are our estimates from the dose that saturates a face, whereas the calculation is for its best site. The 12 chances that H₂ or CH₄ reacts at a collision with a metal were 1.6 decades off, too high in 12, which passes (rev-vdW-DF2 was 1.0 decades off, too high in 10, and passes). The 43 full layers' densities were 27% off, which misses. On metals the outcome was right for 42 of 43 molecules that react on heating, and 18 of 27 that leave whole, which misses. Another 5 of its slowest cases hadn't ended. No rate was checked for a precursor of Mo, Ru or Hf, on a native oxide, or for any precursor on a layer. The TiSi₂(001) slab isn't in its lowest form. The values here count from the slab as it was prepared, unless they say otherwise. We didn't test whether a state has taken a lower form. The SiO₂ slab isn't in its lowest form. The values here count from the slab as it was prepared, unless they say otherwise.", "definitions": "Energies are electronic ones, in eV, with no zero-point term. A binding energy, a top and a reaction energy count from the surface and the molecule apart, and are negative where they lie lower. A reaction's top is its highest saddle, or what stands in for one, and its products may lie higher still. Its barrier is that top above the whole molecule's bound state, as it's given. No barrier was searched between that state and the gas or a path's start, so the desorption barrier is taken as the binding's size. A reaction's values are those of the site where its path was followed, and its product may lie lower at another. A table of the fastest reaction's rates takes each method's own fastest at each temperature. But on a layer each reaction's way in from the gas was followed too, and gives the top where it's the harder step. A layer's loss counts from the intact layer, with any co-reactant apart. It's that of one of the better-held molecules, so a weaker one may go sooner, and the last ones later. A method that has no value for it is given r²SCAN+rVV10's in the fates. Those and the uptakes are a freshly dosed layer's, before any co-reactant. A star marks what is bound to the surface, and ·H a molecule or ligand that has taken up a hydrogen.", "rates": {"about": "Rates are by transition-state theory, from each named method's energies on r²SCAN+rVV10's structures, with a value for each temperature. The spread is the range of the methods' logarithms. rev-vdW-DF2 and optB88-vdW are close kin, so their agreement shows little. Gases are ideal, with their translation, rigid rotation, symmetry number and spin. Calculated vibrations are r²SCAN+rVV10's harmonic ones, of the whole molecule and of the surface's light atoms that it engages. A small imaginary one counts as real, and any under 50 cm⁻¹ is raised to that. Vibrations from the clean face are r²SCAN+rVV10's harmonic ones for the same sort of state without the inhibitor, so they leave out any entropy that crowding takes. Estimated vibrations come from a rule of ours, which turns a gas's rigid motions into soft vibrations and is fitted to calculated ones, so their prefactors are only typical ones. On 919 calculated states, most of them outside that fit, it misses the free energy's thermal part by 12% on average (about 13-fold in a rate at 280 °C), and by far more with bulky ligands, so it's shifted to match a like calculated state where there is one. Every site is taken to cover 0.2 nm², to match the calculated one, to ignore its neighbours and to trap each molecule that strikes it while it's empty. Desorption follows from that by detailed balance. “At once” marks a constant over kT/h, about 10¹³ s⁻¹, where this theory fails and no spread is given. A reaction's rate is how fast an unreacted site is converted for good, if that were its only reaction. A product can fall back until its by-product leaves, or until a further step uses it up, which is assumed to take a second. Only the time that a site spends unreacted is counted, so a rate can exceed that step's. A layer's group that leaves as a molecule counts as lost only once it's in the gas. An H atom that splits off an arriving molecule on a metal is assumed not to return. The rate includes the wait for a molecule, so it can't exceed the collisions, and methods that all reach that limit may still differ on the barrier. Tunnelling, other conformers and a weakly bound molecule's free gliding are left out, so the spread isn't the whole error. These are single steps on an ideal face, and not rates of growth.", "celsius": [150, 250, 350], "pressures_Pa": {"precursor": 10, "inhibitor": 100, "co-reactant": 100}}, "surfaces": {"TiSi₂(001)": {"is": "bare C54-TiSi₂(001)", "note": "This four-layer slab takes a slight (2×1) distortion, which is calculated and not a measured one.", "work_function_eV": {"r²SCAN+rVV10": 3.84}}, "SiO₂": {"is": "amorphous SiO₂ with 4.1 OH per nm²", "note": "This is one patch of 1.5 nm² of one glass, whose sites differ from each other and from other patches'. It has strained small rings, and hollows about 5 Å deep.", "slab's_band_edges_from_the_vacuum_eV": {"r²SCAN+rVV10": {"highest_filled": -8.15, "lowest_empty": -1.93}, "HSE06-D3(BJ)": {"highest_filled": -9.09, "lowest_empty": -1.75}}}}, "precursor_on_the_clean_surfaces": {"TiSi₂(001)": {"cell": "1.57 nm², 96 atoms before the gas, 3×3 k-points and 510 eV", "whole_molecule": {"held_by": "2 bonds between its Hf and the face's Si and 3 bonds between its Cl and the face's Ti", "shortest_distances_Å": {"its Hf to the face's Si": 2.61, "its Cl to the face's Ti": 2.43}, "its_most_stretched_bond": "Hf–Cl, by 18%", "bader_charge_of_the_bound_molecule_e": -0.84, "binding_energy_eV": {"r²SCAN+rVV10": -3.52, "rev-vdW-DF2": -3.29, "optB88-vdW": -3.3, "spread": "0.23 eV (7%)"}, "vibrations": "calculated", "desorption": {"log10_prefactor_per_second_at_250_C": 18.0, "log10_rate_constant_per_second": {"r²SCAN+rVV10": [-22.5, -14.7, -9.5], "rev-vdW-DF2": [-19.8, -12.6, -7.7], "optB88-vdW": [-19.9, -12.6, -7.7], "spread": [2.7, 2.1, 1.8]}}}, "fastest_reaction_by_r²SCAN+rVV10_at_250_C": {"equation": "HfCl₄ → HfCl₃* + Cl*", "doubts": ["Some of these results are doubtful; see the notes after them."], "sort": "scission of its Hf–Cl bond", "lengths_at_its_top_Å": {"Hf–Cl, parting": 4.05}, "bader_charge_of_the_gas's_atoms_at_its_end_e": -1.03, "reaction_energy_eV": {"r²SCAN+rVV10": -3.41, "rev-vdW-DF2": -3.22, "optB88-vdW": -3.22, "spread": "0.19 eV (6%)"}, "vibrations": "calculated and estimated", "log10_prefactor_per_second_at_250_C": 13.5, "notes_on_the_results": {"doubts": ["By r²SCAN+rVV10 at 250 °C its product mostly falls back, so its rate rests on the assumed further step, and would be higher if that is quicker, as when its parts move apart on the metal or one of them desorbs.", "Its product is only a shoulder just past the saddle, and no settled form of it was found.", "Its top has no imaginary vibration among the atoms that were moved, so it's very flat, or needs more of the face to move.", "Its saddle is very loose, or another motion's."]}}}, "SiO₂": {"cell": "1.45 nm², 101 atoms before the gas, 1×1 k-points and 540 eV", "whole_molecule": {"held_by": "2 bonds between its Hf and the face's O and 2 hydrogen bonds between its Cl and the face's H", "shortest_distances_Å": {"its Hf to the face's O": 2.32, "its Cl to the face's H": 2.36}, "its_most_stretched_bond": "Hf–Cl, by 6%", "bader_charge_of_the_bound_molecule_e": -0.04, "binding_energy_eV": {"r²SCAN+rVV10": -1.32, "rev-vdW-DF2": -1.03, "optB88-vdW": -1.28, "HSE06-D3(BJ)": -1.36, "ωB97M-V": -1.44, "spread": "0.41 eV (31%)"}, "vibrations": "calculated", "desorption": {"log10_prefactor_per_second_at_250_C": 17.4, "log10_rate_constant_per_second": {"r²SCAN+rVV10": [3.0, 5.7, 7.6], "rev-vdW-DF2": [6.4, 8.5, 9.9], "optB88-vdW": [3.5, 6.2, 8.0], "HSE06-D3(BJ)": [2.5, 5.4, 7.3], "ωB97M-V": [1.6, 4.6, 6.7], "spread": [4.8, 3.9, 3.2]}}}, "fastest_reaction_by_r²SCAN+rVV10_at_250_C": {"equation": "O–H* + HfCl₄ → O–HfCl₃* + HCl", "sort": "exchange of its Cl with the face's O–H", "lengths_at_its_top_Å": {"O–H, parting": 1.39, "H–Cl, forming": 1.43, "Hf–O, forming": 2.1}, "reaction_energy_with_the_by_product_in_the_gas_eV": {"r²SCAN+rVV10": -0.56, "rev-vdW-DF2": -0.43, "optB88-vdW": -0.59, "HSE06-D3(BJ)": -0.66, "ωB97M-V": -0.67, "spread": "0.24 eV (43%)"}, "desorption_barrier_of_the_by_product_eV": {"r²SCAN+rVV10": 0.5, "rev-vdW-DF2": 0.4, "optB88-vdW": 0.49, "HSE06-D3(BJ)": 0.43, "ωB97M-V": 0.49, "spread": "0.10 eV (20%)"}, "vibrations": "calculated", "log10_prefactor_per_second_at_250_C": 12.5}}}, "inhibitor_on_the_clean_surfaces": {"TiSi₂(001)": {"cell": "1.57 nm², 96 atoms before the gas, 3×3 k-points and 510 eV", "doubts": ["Some of these results are doubtful; see the notes after them."], "whole_molecule": {"held_by": "1 bond between its N and the face's Ti", "shortest_distances_Å": {"its N to the face's Ti": 2.3}, "bader_charge_of_the_bound_molecule_e": -0.03, "binding_energy_eV": {"r²SCAN+rVV10": -1.75, "rev-vdW-DF2": -1.53, "optB88-vdW": -1.71, "spread": "0.22 eV (13%)"}, "vibrations": "calculated", "desorption": {"log10_prefactor_per_second_at_250_C": 17.8, "log10_rate_constant_per_second": {"r²SCAN+rVV10": [-1.8, 2.0, 4.5], "rev-vdW-DF2": [0.9, 4.1, 6.3], "optB88-vdW": [-1.3, 2.4, 4.8], "spread": [2.7, 2.1, 1.8]}}}, "fastest_reaction_by_r²SCAN+rVV10_at_250_C": {"equation": "aniline → NHPh* + H*, by N–H scission, with further changes of bonds", "doubts": ["Some of these results are doubtful; see the notes after them."], "sort": "scission of its N–H bond", "lengths_at_its_top_Å": {"N–H, parting": 1.41}, "bader_charge_of_the_gas's_atoms_at_its_end_e": -1.35, "reaction_energy_eV": {"r²SCAN+rVV10": -1.74, "rev-vdW-DF2": -1.55, "optB88-vdW": -1.72, "spread": "0.19 eV (11%)"}, "vibrations": "calculated", "log10_prefactor_per_second_at_250_C": 12.6, "notes_on_the_results": {"doubts": ["By r²SCAN+rVV10 at 250 °C its H could return within a second, so its rate holds only if that H is carried off.", "Bonds other than its own changed too, and the energies include that."]}}, "other_reactions": [{"equation": "aniline → C₆H₆N* + H*, by C–H scission", "doubts": ["Some of these results are doubtful; see the notes after them."], "r²SCAN+rVV10": {"reaction_energy_eV": -1.7}, "notes_on_the_results": {"doubts": ["Its reaction energy is that of a lower form of the product, to which no way was calculated."]}}], "notes_on_the_results": {"doubts": ["The face has rearranged under the bound molecule, in that 3 of its Si–Si and 2 of its Ti–Si bonds parted. The binding includes that, and no barrier to it was searched for."]}}, "SiO₂": {"cell": "1.45 nm², 101 atoms before the gas, 1×1 k-points and 540 eV", "whole_molecule": {"held_by": "1 hydrogen bond between its N and the face's H", "shortest_distances_Å": {"its N to the face's H": 1.73}, "bader_charge_of_the_bound_molecule_e": 0.11, "binding_energy_eV": {"r²SCAN+rVV10": -1.13, "rev-vdW-DF2": -1.03, "optB88-vdW": -1.3, "HSE06-D3(BJ)": -1.16, "ωB97M-V": -1.17, "spread": "0.27 eV (24%)"}, "vibrations": "calculated", "desorption": {"log10_prefactor_per_second_at_250_C": 17.4, "log10_rate_constant_per_second": {"r²SCAN+rVV10": [5.1, 7.5, 9.0], "rev-vdW-DF2": [6.3, 8.5, 9.9], "optB88-vdW": [3.1, 5.8, 7.7], "HSE06-D3(BJ)": [4.7, 7.2, 8.8], "ωB97M-V": [4.7, 7.1, 8.7], "spread": [3.2, 2.7, 2.2]}}}, "fastest_reaction_by_r²SCAN+rVV10_at_250_C": {"equation": "OH* + aniline → NHPh* + H₂O", "doubts": ["Some of these results are doubtful; see the notes after them."], "sort": "condensation of its N–H with the face's O–H group", "lengths_at_its_top_Å": {"N–H, parting": 1.34, "O–H, parting": 1.34, "Si–N, forming": 1.85, "H–O, forming": 1.18}, "desorption_barrier_of_the_by_product_eV": {"r²SCAN+rVV10": 0.5, "rev-vdW-DF2": 0.38, "optB88-vdW": 0.46, "HSE06-D3(BJ)": 0.39, "ωB97M-V": 0.47, "spread": "0.12 eV (24%)"}, "vibrations": "calculated", "log10_prefactor_per_second_at_250_C": 11.8, "notes_on_the_results": {"doubts": ["An approximate top stands in for its transition state, so its rate is rough.", "Its top is a saddle that a separate search of ours found, and wasn't converged again here."]}}, "other_reactions": [{"equation": "aniline → NHPh* + H*, by N–H scission, opening one of the face's Si–O bonds", "r²SCAN+rVV10": {"reaction_energy_eV": -0.46}, "notes_on_the_results": {"doubts": ["At 250 °C its product mostly falls back."]}}]}}, "inhibitor_layers": {"TiSi₂(001)": {"form": "a layer of C₆H₆N and H from aniline, held by N–Ti bonds (aniline → C₆H₆N* + H*)", "molecules_in_the_cell": 7, "molecules_per_nm2": 4.5, "height_Å": 6.7, "bonds_to_the_face": {"N–Ti": {"for_each_molecule": 1.0, "mean_Å": 1.97}}, "share_of_the_face_hidden_from_above": 0.98, "widest_opening_from_above_Å": 0.5, "widest_opening_with_one_missing_Å": 1.4, "energy_of_adding_the_first_eV": {"r²SCAN+rVV10": -1.68, "rev-vdW-DF2": -1.62, "optB88-vdW": -1.7, "spread": "0.08 eV (5%)"}, "loss_by_H₂O": {"equation": "C₆H₆N* + H₂O → aniline + OH*", "doubts": ["Some of these results are doubtful; see the notes after them."], "reaction_energy_with_the_by_product_in_the_gas_eV": {"r²SCAN+rVV10": 0.77, "rev-vdW-DF2": 0.78, "optB88-vdW": 0.99, "spread": "0.22 eV (29%)"}, "vibrations": "calculated", "log10_rate_per_molecule_per_second": {"r²SCAN+rVV10": [-2.1, -0.3, 0.7], "rev-vdW-DF2": [-2.1, -0.4, 0.5], "optB88-vdW": [-4.6, -2.4, -0.9], "spread": [2.5, 2.1, 1.6]}, "notes_on_the_results": {"doubts": ["Another proposed path, which might be lower, came to nothing in DFT.", "A stretch of its way has no located saddle, and a higher one may lie there.", "Its saddle is very loose, or another motion's.", "The layer is crowded, in that its weakest molecule gains 0.7 eV less than a lone one in r²SCAN+rVV10. Any one molecule's loss can relieve that, so a fast loss may only thin the layer."]}}}, "SiO₂": {"form": "a layer of C₆H₆N from aniline, held by N–Si bonds, in place of some of the face's OH (aniline + OH* → C₆H₆N* + H₂O)", "molecules_in_the_cell": 5, "molecules_per_nm2": 3.4, "height_Å": 3.9, "bonds_to_the_face": {"N–Si": {"mean_Å": 1.7}}, "hydrogen_bonds": {"the face's O–H to its N": {"for_each_molecule": 0.2, "mean_Å": 1.78}, "its N–H to the face's O": {"for_each_molecule": 0.2, "mean_Å": 2.17}}, "share_of_the_face_hidden_from_above": 0.81, "widest_opening_from_above_Å": 3.2, "widest_opening_with_one_missing_Å": 4.3, "energy_of_adding_the_first_eV": {"r²SCAN+rVV10": 0.11, "rev-vdW-DF2": 0.12, "optB88-vdW": -0.07, "HSE06-D3(BJ)": -0.05, "ωB97M-V": 0.0, "spread": "0.19 eV (173%)"}, "notes_on_the_results": {"doubts": ["By r²SCAN+rVV10 this form wouldn't be taken up in 100 s at 100 Pa and then stay for a second, between 100 and 300 °C, so the layer may not form.", "At 200 °C, with the inhibitor at 100 Pa and what it gives off at 0.1 Pa, this layer's free energy is about 0.4 eV a cell above that of a layer of 1 molecule, by r²SCAN+rVV10 and a lone molecule's thermal terms. So it would fill only with more of the inhibitor, or less of that gas."]}}}, "precursor_on_a_full_layer": {"TiSi₂(001)": {"cell": "1.57 nm², with 194 atoms in the slab and its layer, 2×2 k-points and a cutoff of 510 eV", "whole_molecule": {"held_by": "bonding of its Hf to an inhibitor's C", "shortest_distances_Å": {"its Hf to an inhibitor's C": 2.86}, "height_of_its_Hf_above_the_undisturbed_layer's_highest_heavy_atom_Å": 2.4, "bader_charge_of_the_bound_molecule_e": -0.07, "binding_energy_eV": {"r²SCAN+rVV10": -0.43, "rev-vdW-DF2": -0.31, "optB88-vdW": -0.49, "spread": "0.18 eV (42%)"}, "vibrations": "estimated", "desorption": {"log10_rate_constant_per_second": {"r²SCAN+rVV10": ["at once", "at once", "at once"], "rev-vdW-DF2": ["at once", "at once", "at once"], "optB88-vdW": ["at once", "at once", "at once"]}}}}, "SiO₂": "It wasn't calculated, since this layer isn't shown to stay at any of these temperatures, by any of the methods."}, "precursor_on_a_layer_with_one_molecule_missing": {"TiSi₂(001)": {"cell": "1.57 nm², with 180 atoms in the slab and its layer, 2×2 k-points and a cutoff of 510 eV", "whole_molecule": {"held_by": "bonding of its Hf to an inhibitor's C and bonding of its Cl to the face's Ti", "shortest_distances_Å": {"its Hf to an inhibitor's C": 2.46, "its Cl to the face's Ti": 2.58}, "height_of_its_Hf_above_the_undisturbed_layer's_highest_heavy_atom_Å": -1.3, "bader_charge_of_the_bound_molecule_e": -0.14, "binding_energy_eV": {"r²SCAN+rVV10": -0.85, "rev-vdW-DF2": -0.65, "optB88-vdW": -0.91, "spread": "0.26 eV (31%)"}, "vibrations": "estimated", "desorption": {"log10_prefactor_per_second_at_250_C": 17.6, "log10_rate_constant_per_second": {"r²SCAN+rVV10": [9.9, 11.4, 12.4], "rev-vdW-DF2": [12.2, "at once", "at once"], "optB88-vdW": [9.1, 10.8, 11.9], "spread": [3.1, null, null]}}}}, "SiO₂": "It wasn't calculated, since this layer isn't shown to stay at any of these temperatures, by any of the methods."}, "comparison": {"about": "These are calculated steps on ideal slabs, and no forecast of whether or where a film grows, even where the methods agree. A rule that we built on such steps called 22 of 50 published cases of selective deposition rightly (44%), where always saying “no selectivity” gets 25. What follows comes from the same states as the rates above. The precursor's uptake is how often an empty site gains it for at least a second. Where the bound molecule stays that long, every collision is assumed to count, less any that a calculated saddle before that state turns back. Otherwise it's the collisions times the chance of its likeliest reaction that leaves its central atom there. It has a range where a product can fall back or carry that atom off, or where the whole molecule, if it ignored its neighbours, would fill most sites but leaves within a second, as the further step that uses that state up takes a second or no time. Where r²SCAN+rVV10 has a by-product leave within that second, its calculated exit is the further step, and gives no range. By our own criterion the inhibitor stays where a lone molecule takes the layer's form within 100 s at 100 Pa, and then can't return to the gas within a second. A form that loses an H to a metal, or an acidic one to a bare metallic nitride's N or a metal's adsorbed O (whose hop to the metal is assumed), stays instead unless it's over 0.2 eV uphill in free energy, with that H adsorbed or gone as H₂ at 0.1 Pa, and always where we lack the H's energy. The layer is then taken to be complete, unless heat removes one of its molecules, or takes one over the top of a scission on a metal (other than a β hydrogen's), within a second, which may only thin it, and the precursor then has no rate. Nor has it where a form that wouldn't last crosses such a top, or loses one of two fragments other than H, sooner than it returns to the gas. Otherwise, where no form stays the surface is taken to be clean, though a few molecules may still break there, and where only another form does, whose layer wasn't calculated, the precursor has no rate. A layer is full by our own cut-off on what a further molecule gains, and a missing molecule's site is as it was before the inhibitor came. Further bonds, cross-links and reactions of a molecule's leftover ligands are left out, and only a few sorts of loss were searched. A form that has given off a by-product is assumed not to return, though on a hydroxylated oxide it might, by taking a neighbouring OH's proton.", "the_inhibitor's_fate": {"TiSi₂(001)": {"note": "These leave out its decomposition, which has no calculated rate.", "r²SCAN+rVV10": ["stays unless it decomposes", "stays but may not fill its layer", "stays but may not fill its layer"], "rev-vdW-DF2": ["stays but may not fill its layer", "stays but may not fill its layer", "stays but may not fill its layer"], "optB88-vdW": ["stays unless it decomposes", "stays but may not fill its layer", "stays but may not fill its layer"]}, "SiO₂": {"r²SCAN+rVV10": ["reacts too slowly to stay", "reacts too slowly to stay", "reacts too slowly to stay"], "rev-vdW-DF2": ["reacts too slowly to stay", "reacts too slowly to stay", "reacts too slowly to stay"], "optB88-vdW": ["reacts too slowly to stay", "reacts too slowly to stay", "reacts too slowly to stay"], "HSE06-D3(BJ)": ["reacts too slowly to stay", "reacts too slowly to stay", "reacts too slowly to stay"], "ωB97M-V": ["reacts too slowly to stay", "reacts too slowly to stay", "reacts too slowly to stay"]}}, "log10_of_the_precursor's_uptake_on_TiSi₂(001)_over_that_on_SiO₂": {"without the inhibitor": {"r²SCAN+rVV10": [0.0, 0.0, 0.0], "rev-vdW-DF2": [0.1, 0.4, 1.0], "optB88-vdW": [0.0, 0.0, 0.1], "spread": [0.1, 0.4, 1.0]}}, "at_250_C": {"the inhibitor": "By r²SCAN+rVV10, on TiSi₂(001) the inhibitor stays but may not fill its layer, and on SiO₂ it reacts too slowly to stay. On TiSi₂(001) the layer's form lasts only if the H that it loses is carried off. On TiSi₂(001) H₂O removes a better-held molecule of the layer in very roughly 10^0 s (C₆H₆N* + H₂O → aniline + OH*, +0.8 eV), which may only thin it, as it's crowded. What that leaves can differ from the calculated gap. On TiSi₂(001) the full layer's free energy is about 0.4 eV a cell above that of 6 of its 7 molecules, so it may not fill. On TiSi₂(001) no rate is given for the layer's loss by heat. On SiO₂ the inhibitor would react in about 10^4.9 s, so a longer dose or a slightly lower barrier would leave some of it. On SiO₂ the inhibitor's own barrier is rough, as its top is no saddle.", "without the inhibitor": "By r²SCAN+rVV10, on TiSi₂(001) the precursor binds by 3.5 eV and stays, and is assumed to be taken up at every collision, which is an upper limit, as any barrier on its way in is left out. On SiO₂ the precursor is taken up by reacting (O–H* + HfCl₄ → O–HfCl₃* + HCl), at about 10^4 s⁻¹. Its calculated uptake is within tenfold on the two by all 3 methods. It's over 1 s⁻¹ on both by all 3 methods."}}, "run_times": {"about": "Measured hours of all the calculations that this pair draws on, most of which other records share. A card is a GPU.", "programs": ["dft", "dft", "PET-MAD-S 1.6.0", "simple-dftd3 1.7"], "r²SCAN+rVV10": {"core_hours": 1181.97}, "rev-vdW-DF2": {"core_hours": 136.9}, "optB88-vdW": {"core_hours": 136.32}, "HSE06-D3(BJ)": {"core_hours": 2.75, "card_hours": 0.1}, "ωB97M-V": {"core_hours": 6.97, "card_hours": 0.2}, "searches, and other runs": {"core_hours": 443.01, "card_hours": 0.24}}}